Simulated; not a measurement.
{"formula": "Sr2CaSe3", "space_group": "P-3m1", "property": "electronic permittivity and Born charges", "method": {"name": "HSE06 perturbation theory, with the ions held, on the structure from r²SCAN+rVV10", "program": "dft", "known_error": "In our tests of HSE06 on 19 crystals without moments, the electronic permittivity was typically 2% from the measured one, and at worst 35% too low."}, "notes": ["The indices and the reflectance, at normal incidence, hold well below the gap and above the vibrations, and the polarisability is by Clausius and Mossotti's relation. A single permittivity is a mean over directions, and the single index and the reflectance follow from the mean electronic permittivity. The principal indices are listed lowest first, and the birefringence is their spread.", "Tensors have x along a and y in the plane of a and b, and a Born tensor is that of the atom at its site's listed position, with a row for each direction of the field. An element's sites are numbered in the structure's order.", "The structure's stability wasn't tested in HSE06.", "The remaining notes are on the crystal's structure and ground state.", "The gap in r²SCAN+rVV10 is typically 20 to 30% too narrow, by our tests."], "caution": "Some of these results are doubtful; see the notes after them.", "structure": {"cell": {"a": 4.334, "c": 10.627}, "sites": [["Sr", "2d", "1/3", "2/3", 0.328], ["Ca", "1a", 0, 0, 0], ["Se", "1b", 0, 0, 0.5], ["Se", "2d", "1/3", "2/3", 0.8446]], "relaxed_in": "r²SCAN+rVV10", "starting_structure": "a calculated one from the Open Quantum Materials Database"}, "values": {"electronic_permittivity": 4.78, "refractive_index": 2.19, "principal_refractive_indices": [2.185, 2.185, 2.187], "birefringence": 0.002, "reflectance_below_the_gap": 0.138, "electronic_polarisability_Å3_per_formula_unit": 23.0, "electronic_permittivity_tensor": [[4.77, 0, 0], [0, 4.77, 0], [0, 0, 4.78]], "born_charges_e": [{"site": "Sr", "mean": 2.36, "tensor": [[2.32, 0, 0], [0, 2.32, 0], [0, 0, 2.42]]}, {"site": "Ca", "mean": 2.31, "tensor": [[2.38, 0, 0], [0, 2.38, 0], [0, 0, 2.18]]}, {"site": "Se1", "mean": -2.35, "tensor": [[-2.32, 0, 0], [0, -2.32, 0], [0, 0, -2.42]]}, {"site": "Se2", "mean": -2.34, "tensor": [[-2.35, 0, 0], [0, -2.35, 0], [0, 0, -2.3]]}]}, "ground_state": {"method": "r²SCAN+rVV10", "program": "dft", "energy_above_hull_meV_per_atom": 9, "magnetic_order": "none"}, "notes_on_the_results": {"notes": ["Those differ slightly, which adds to the error of any difference between the runs, and can by itself fail a check.", "The field's k-mesh was a little too coarse. So HSE06's response is corrected by two thirds of the change that r²SCAN shows from that mesh to a converged one, since HSE06's electronic permittivity changed by about that share in our tests. Uncorrected, the mean electronic permittivity is 4.73."]}, "run_times": {"this_property": ["HSE06 single point (6 atoms, 36 k-points): 6 s on 16 vCPUs (AMD EPYC).", "HSE06 DFPT permittivity and Born charges with their ground state (6 atoms, 36 k-points): 4.0 min on 16 vCPUs (AMD EPYC).", "r²SCAN DFPT permittivity and Born charges with their ground state (6 atoms, 36 k-points): 39 s on 4 vCPUs (AMD EPYC).", "r²SCAN DFPT permittivity and Born charges with their ground state (6 atoms, 81 k-points, further k-points of its own for the field's response): 26 s on 4 vCPUs (AMD EPYC).", "Together these used 71 vCPU-minutes."]}}